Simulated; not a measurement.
{"formula": "LaAg2Al", "space_group": "Pnma", "property": "optical response and colour of a metal", "method": {"name": "r²SCAN", "program": "dft", "known_error": "In our tests on 21 metals, its reflectance near 633 nm missed the measured one by 4 percentage points in the median, but by 19 to 28 in copper, TiN and AuAl₂, and in an earlier test by 38 in VN."}, "notes": ["The spectrum is that of independent particles, without local fields or spin–orbit coupling. The free electrons' damping isn't calculated, but taken as 0.1 eV. The transitions between bands are smeared by 0.1 eV, and their lifetimes, which would smooth peaks and dips, are left out.", "A reflectance is a flat surface's at normal incidence, and the colour is that of its mirror reflection in daylight. They and ε are means over polarisations. The film is free-standing and has that mean ε, and the sunlight is AM1.5G. The sphere is far smaller than the wavelength, and a value for a range is a mean over photon energy.", "r²SCAN puts the filled d bands of Ag too high, so any transitions from them begin too low, in a true metal by some tenths of an eV. r²SCAN misplaces the f levels of La, so the transitions from or to them are unreliable.", "The lowest plasmon is taken as the first energy at which ε₁ rises through zero with an ε₂ under 2, or under 5 if that zero is sharp. The strongest peak of energy loss can lie far higher. Over 8 eV ε₁ often grazes zero, so the plasmon can be many eV wide, and another zero could have counted. Its energy hasn't been tested against measurement."], "structure": {"cell": {"a": 8.62, "b": 7.095, "c": 5.84}, "sites": [["La", "4c", 0.056, 0.25, 0.1529], ["Ag", "8d", 0.1752, 0.0521, 0.6142], ["Al", "4c", 0.3864, 0.25, 0.8456]], "relaxed_in": "r²SCAN", "starting_structure": "a calculated one from the Alexandria database"}, "values": {"unscreened_plasma_energy_of_free_electrons_eV": 2.32, "least_unscreened_plasma_energy_over_polarisations_eV": 2.26, "polarisation_of_plasmon_and_onset": "none, as they are those of the mean ε", "lowest_plasmon_eV": 11.25, "interband_onset_eV": null, "reflectance_percent": {"450 nm": 54, "550 nm": 58, "633 nm": 60, "650 nm": 60}, "permittivity_at_633_nm": {"ε1": -5.2, "ε2": 20}, "interband_ε2": {"0.5 eV": 62, "0.75 eV": 50, "1 eV": 44, "1.25 eV": 34, "1.5 eV": 30, "2 eV": 19, "3 eV": 9.2, "5 eV": 6.6}, "plasmonic_quality_−ε1/ε2_at_633_nm": 0.26, "colour_CIELAB": {"L*": 81, "a*": -1, "b*": 3, "C*": 3}, "sunlight_absorbed_by_an_opaque_piece_percent": 40, "daylight_through_a_10_nm_film_percent": 25, "width_of_hyperbolic_range_eV": 0.0, "absorption_of_a_small_sphere_in_water_um2_per_um3": {"400 to 700 nm": 20, "700 to 1350 nm": 4.5}, "mean_interband_ε2_from_800_to_2500_nm": 42}, "ground_state": {"method": "r²SCAN", "program": "dft", "energy_above_hull_meV_per_atom": 43, "magnetic_order": "none"}, "notes_on_the_results": {"notes": ["The free electrons' plasma energy is 2.32 eV (2.4 along a, 2.3 along b and 2.3 along c). The mean ε₁ first rises through zero at 0.26 eV, but with an ε₂ of 105 that is too damped to count as a plasmon. The lowest zero that is sharp, or has little loss, is the plasmon at 11.25 eV.", "The mean ε₂ of the transitions between bands is already over 1 at 0.3 eV, the lowest energy that is looked at, so no onset is given. A clear window, in which it stays under 1 just above the plasmon, is looked for only where the plasmon lies under 5 eV.", "At 633 nm, depending on the polarisation, it reflects 62% along a, 58% along b and 59% along c, a contrast of 4 points.", "The absorption of a small sphere of it in water has no strong, clear peak between 0.5 and 5 eV, but rises to 69 μm² per μm³ by 5 eV. The sphere's plasmon needs ε₁ near −3.5 and a small ε₂.", "From 0.97 eV to 1.58 eV, ε₁ is negative for one polarisation and positive for another, and that is the widest of several such stretches. But to count as hyperbolic it has to be larger in size than ε₂ in both, and no such range is 0.05 eV wide. Within that stretch it comes nearest at 1.33 eV, where ε is −6.8 + 35i along a, −8.3 + 31i along b and 9.0 + 33i along c."]}, "run_times": {"this_property": ["r²SCAN single point with independent-particle optics (16 atoms, 180 k-points, 90-point k-mesh for the optics, 255 bands, k·p interpolation between the k-points): 54 s on 16 vCPUs (AMD EPYC)."]}}